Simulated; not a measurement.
{"formula": "CoNiSb6", "space_group": "C2/m", "property": "Mössbauer parameters", "of": {"nucleus": "121Sb"}, "method": {"name": "r²SCAN", "program": "dft", "known_error": "In our tests its isomer shifts missed 16 measured ones by 0.5 mm/s on average, and its quadrupole couplings missed 83 measured ones of various elements, three of them Sb's, by 10% in the median."}, "notes": ["The parameters are for atoms at rest. Velocities are for the γ ray of 37.13 keV. The coupling is eQVzz, for the ground level's tabulated quadrupole moment Q of −543 mb (Stone, IAEA, INDC(NDS)-0833, 2021). A site's number counts its element's sites in the structure's order.", "The isomer shift is against InSb, from the density at the nucleus by a straight line that is fitted to the measured shifts of 16 sites. In our tests that line put InSb itself at +0.47 mm/s, and not at zero. How well it ranks similar crystals hasn't been tested.", "Spin–orbit coupling is left out, which can move the gradients at and beside Sb. In our tests it moved some heavy elements' by next to nothing, and Bi's in Bi₂Se₃ by over half.", "Where the asymmetry is near 1, the signs and Vzz's axis say little.", "The remaining notes are on the crystal's structure and ground state.", "r²SCAN puts the magnetic metals Cr, Fe and Co too low in energy beside many of their compounds, so one that has been made can seem unstable, most of all where that element is among its competing phases."], "caution": "Some of these results are doubtful; see the notes after them.", "values": {"sites": {"Sb1": {"isomer_shift_mm_per_s": -1.51, "quadrupole_coupling_mm_per_s": 3.69, "Vzz_1e21_V_per_m2": 8.41, "asymmetry": 0.98}, "Sb2": {"isomer_shift_mm_per_s": -0.76, "quadrupole_coupling_mm_per_s": 7.79, "Vzz_1e21_V_per_m2": -17.8, "asymmetry": 0.67, "Vzz_axis": "along b"}, "Sb3": {"isomer_shift_mm_per_s": -1.11, "quadrupole_coupling_mm_per_s": 6.43, "Vzz_1e21_V_per_m2": -14.7, "asymmetry": 0.58, "Vzz_axis": "at 15° to its shortest bond (to Co)"}, "Sb4": {"isomer_shift_mm_per_s": -1.13, "quadrupole_coupling_mm_per_s": 6.3, "Vzz_1e21_V_per_m2": -14.4, "asymmetry": 0.6, "Vzz_axis": "at 16° to its shortest bond (to Co)"}}, "mean_isomer_shift_mm_per_s": -1.13}, "structure": {"cell": {"a": 12.863, "b": 9.122, "c": 9.12, "beta": 134.83}, "sites": [["Co", "4e", 0.25, 0.25, 0], ["Ni", "4f", 0.25, 0.25, 0.5], ["Sb", "4i", 0.1619, 0, 0.3207], ["Sb", "4i", 0.1671, 0, 0.0092], ["Sb", "8j", 0.0024, 0.3415, 0.8378], ["Sb", "8j", 0.1586, 0.1647, 0.6614]], "relaxed_in": "r²SCAN", "starting_structure": "a calculated one from the Materials Project"}, "ground_state": {"method": "r²SCAN", "program": "dft", "energy_above_hull_meV_per_atom": 16, "magnetic_order": "none"}, "notes_on_the_results": {"notes": ["At Sb1 the asymmetry is so near 1 that the quadrupole coupling and Vzz have no sign.", "By Löwdin's projections, Sb2's valence shell holds 1.72 s and 3.29 p electrons, of which the p orbital along the axis of Vzz holds 1.21 electrons, and the two across it 1.04 each on average; Sb3's valence shell holds 1.74 s and 3.30 p electrons, of which the p orbital along the axis of Vzz holds 1.19 electrons, and the two across it 1.05 each on average; Sb4's valence shell holds 1.74 s and 3.30 p electrons, of which the p orbital along the axis of Vzz holds 1.19 electrons, and the two across it 1.05 each on average. These counts move charge from anions to cations, so they compare only between sites with like neighbours, and to about 0.03 electron. In our tests an imbalance of under 0.2 electron followed the gradient poorly. In a few test crystals an s electron was worth about −19 mm/s of shift, and a p electron +1."]}, "run_times": {"this_property": ["r²SCAN single point with electric field gradients, 2 runs (16 atoms): 20 s (256 k-points) and 31 s (500 k-points) on 16 vCPUs (AMD EPYC).", "r²SCAN single point (16 atoms, 256 k-points): 43 s on 16 vCPUs (Intel Xeon).", "Together these used 25 vCPU-minutes."]}}